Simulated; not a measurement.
{"formula": "V9Te8", "space_group": "P1", "property": "refractive index and optical absorption", "method": {"name": "r²SCAN by independent particles, moved to HSE06's gap, without excitons, local fields, phonons or spin–orbit coupling", "program": "dft", "known_error": "We have no test on magnets, and in our tests on 54 other crystals with direct gaps over 1.2 eV, it missed the refractive index measured below the gap by 3% on average."}, "notes": ["HSE06 can open a false gap in a magnetic chalcogenide, pnictide or intermetallic compound of V, Cr, Fe, Co or Ni that is really a metal, or make a real gap far too wide: in one of our tests three times the measured one.", "The onsets share the error of HSE06's gap. In our tests on 44 magnetic insulators of 3d metals, HSE06 missed the measured gap, mostly an edge of absorption, by 0.7 eV on average, and was usually too wide.", "The remaining notes are on the crystal's structure and ground state.", "r²SCAN can choose the wrong magnetic order, or give one to a crystal that really has none."], "caution": "Some of these results are doubtful; see the notes after them.", "values": {"refractive_index_at_long_wavelengths": 3.83, "electronic_permittivity": 14.7, "refractive_index_at_589_nm": 4.08, "refractive_index_at_589_nm_by_polarisation": {"nearly perpendicular to the ac plane": 3.95, "nearly perpendicular to the bc plane": 3.97, "at 7° from c": 4.32}, "birefringence_at_long_wavelengths": 0.2, "birefringence_at_589_nm": 0.377, "abbe_number": null, "onset_of_direct_absorption_at_1_per_μm_eV": 0.88, "onset_above_band_gap_eV": 0.05, "onset_of_direct_absorption_at_10_per_μm_eV": 1.56, "direct_absorption_at_589_nm_per_μm": 31, "efficiency_of_an_ideal_solar_cell_0.5_μm_thick_by_direct_absorption_percent": 25.9}, "structure": {"cell": {"a": 7.33, "b": 7.308, "c": 7.928, "alpha": 74.07, "beta": 74.75, "gamma": 85.78}, "sites": [["V", "1a", 0, 0, 0], ["V", "1a", 0.0157, -0.0572, 0.5045], ["V", "1a", 0.0875, 0.7074, 0.8316], ["V", "1a", 0.0862, 0.7027, 0.2572], ["V", "1a", 0.1632, 0.4154, 0.0914], ["V", "1a", 0.1479, 0.4668, 0.5963], ["V", "1a", 0.3682, 0.7855, 0.9515], ["V", "1a", 0.3488, 0.777, 0.4615], ["V", "1a", 0.8004, 0.625, 0.1354], ["Te", "1a", 0.277, 0.0596, 0.664], ["Te", "1a", 0.2908, 0.0435, 0.1573], ["Te", "1a", 0.4331, 0.5114, 0.7615], ["Te", "1a", 0.4257, 0.5016, 0.259], ["Te", "1a", 0.7486, 0.908, 0.8334], ["Te", "1a", 0.7453, 0.8949, 0.3313], ["Te", "1a", 0.8984, 0.3563, 0.4244], ["Te", "1a", 0.8819, 0.3733, 0.9265]], "relaxed_in": "r²SCAN", "starting_structure": "a calculated one from the Materials Project"}, "ground_state": {"method": "r²SCAN", "program": "dft", "energy_above_hull_meV_per_atom": 62, "magnetic_order": "antiferromagnetic"}, "notes_on_the_results": {"notes": ["Every transition is moved up by 0.55 eV, which makes the least direct gap 0.86 eV, as in HSE06. The band gap in HSE06 is 0.83 eV, and without phonons nothing is absorbed between the two.", "The transition across r²SCAN's least direct gap is weak: its Kane energy 2|p|²/m is 0.01 eV, as a mean over polarisations. The first transition at that point whose mean Kane energy is 1 eV or more lies 1.96 eV higher.", "The polarisations' onsets lie close together: their spread, from where one reaches 1 per μm to where all do, is 0.06 eV.", "Up to 8 eV, the mean ε₂, smoothed, has a peak of 13 at 3.3 eV.", "Light of 589 nm lies above the direct gap, so the index there is the real part of a complex one, which we haven't tested and which can change fast with the wavelength. The mean index doesn't rise from 656 nm to 486, where it is 4.30 and 3.68, so it has no Abbe number.", "Sunlight (AM1.5G) offers 53.0 mA/cm² above the band gap of 0.83 eV, of which a film 500 nm thick on a mirror, with no reflection at its front, absorbs 52.0. With only the radiative loss of a perfect absorber with that gap, a film's efficiency would be 25.9%. That is as uncertain as the absorption near the edge.", "The shift exceeds the gap that it corrects, so the strength of the absorption near the edge is uncertain. Where that absorption is strong, the index is uncertain too, even at long wavelengths. In a magnet one shift for all transitions is crude, and those within an ion's own shell, which colour many such crystals, are missing. If p, d or f levels of Te form a band edge, spin–orbit coupling mixes them, which can brighten a weak or forbidden transition, though not one that parity forbids.", "The remaining notes are on the crystal's structure and ground state.", "The crystal's relaxation moved far from the starting structure.", "The ground state's band edges weren't searched for again with spin–orbit coupling, so its gap with that may be too wide.", "Without a U, the gap in r²SCAN of a compound with moments on an open d shell can be several times too narrow."]}, "run_times": {"this_property": ["HSE06 single point with band energies (34 atoms, 8 k-points, bands at 4 k-points, spin-polarised): 1.7 min on 32 vCPUs (AMD EPYC).", "PBEsol+U single point (34 atoms, 4 k-points, spin-polarised): 3 s on one H100 GPU.", "PBEsol+U single point, 3 runs (34 atoms, 4 k-points, spin-polarised): 20 to 52 s each on 4 vCPUs, summing to 2.0 min.", "PBEsol+U search for the lowest filling of the orbitals (34 atoms, 4 k-points, spin-polarised, light settings): 2.3 min on 16 vCPUs (AMD EPYC).", "HSE06 single point with band energies (34 atoms, 8 k-points, bands at 4 k-points, spin-polarised): 24 min on 32 vCPUs (AMD EPYC).", "r²SCAN single point with independent-particle optics, 2 runs (34 atoms, 144 k-points, spin-polarised): 13 min (1 k-point for the optics, 132 empty bands) and 2.2 h (236 empty bands) on 32 vCPUs (AMD EPYC).", "Together these used 90 vCPU-hours and 3 s of an H100."]}}